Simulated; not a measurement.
{"formula": "BaTcO3", "space_group": "P6_3/mmc", "property": "refractive index and optical absorption", "method": {"name": "r²SCAN by independent particles, moved to HSE06's gap, without excitons, local fields, phonons or spin–orbit coupling", "program": "dft", "known_error": "We have no test on magnets, and in our tests on 54 other crystals with direct gaps over 1.2 eV, it missed the refractive index measured below the gap by 3% on average."}, "notes": ["In a magnet one shift for all transitions is crude, and those within an ion's own shell, which colour many such crystals, are missing.", "The onsets share the error of HSE06's gap. In our one test on a magnet of a 4d or 5d metal HSE06's gap was about 2 eV wider than the measured one, and in 44 magnetic insulators of 3d metals it missed by 0.7 eV on average.", "Coordinates of k are in the reciprocal axes of the conventional cell.", "The remaining notes are on the crystal's structure and ground state.", "r²SCAN can choose the wrong magnetic order, or give one to a crystal that really has none."], "caution": "The crystal's structure or ground state is in some doubt; see the notes after the results.", "values": {"refractive_index_at_long_wavelengths": 2.5, "electronic_permittivity": 6.25, "refractive_index_at_589_nm": 2.71, "refractive_index_at_589_nm_by_polarisation": {"across c": 2.64, "along c": 2.85}, "birefringence_at_long_wavelengths": 0.155, "birefringence_at_589_nm": 0.209, "abbe_number": 7.1, "onset_of_direct_absorption_at_1_per_μm_eV": 3.03, "onset_above_band_gap_eV": 0.14, "onset_of_direct_absorption_at_10_per_μm_eV": 3.09, "direct_absorption_at_589_nm_per_μm": 0, "efficiency_of_an_ideal_solar_cell_0.5_μm_thick_by_direct_absorption_percent": 4.1}, "structure": {"cell": {"a": 5.773, "c": 14.093}, "sites": [["Ba", "2b", 0, 0, 0.25], ["Ba", "4f", "1/3", "2/3", 0.0921], ["Tc", "2a", 0, 0, 0], ["Tc", "4f", "1/3", "2/3", 0.6583], ["O", "6h", 0.5109, 0.0218, 0.25], ["O", "12k", 0.1654, 0.3308, 0.5807]], "relaxed_in": "r²SCAN", "starting_structure": "a calculated one from the Materials Project"}, "ground_state": {"method": "r²SCAN", "program": "dft", "energy_above_hull_meV_per_atom": 0, "magnetic_order": "antiferromagnetic"}, "notes_on_the_results": {"notes": ["Every transition is moved up by 1.34 eV, which makes the least direct gap 2.99 eV, as in HSE06. The band gap in HSE06 is 2.89 eV, and without phonons nothing is absorbed between the two.", "The transition across r²SCAN's least direct gap, at a point near k = (0.45, 0, 0.39), is forbidden or nearly so: its Kane energy 2|p|²/m is under 0.01 eV. The first transition at that point whose mean Kane energy is 1 eV or more lies 0.70 eV higher. But absorption is strong just above that gap, so the transition across the least direct gap doesn't describe the edge.", "The polarisations' onsets lie close together: their spread, from where one reaches 1 per μm to where all do, is 0.01 eV.", "Up to 10 eV, the mean ε₂, smoothed, has peaks of 9.9 at 3.6 eV, 6.3 at 6.6 eV and 5.7 at 8.4 eV.", "Sunlight (AM1.5G) offers 2.5 mA/cm² above the band gap of 2.89 eV, of which a film 500 nm thick on a mirror, with no reflection at its front, absorbs 1.7 by direct transitions. With only the radiative loss of a perfect absorber with that gap, a film's efficiency would be 4.1%.", "The remaining notes are on the crystal's structure and ground state.", "Without a U, the gap in r²SCAN of a compound with moments on an open d shell can be several times too narrow."]}, "run_times": {"this_property": ["HSE06 single point with band energies (30 atoms, 32 k-points, bands at 3 k-points, spin-polarised): 2.4 min on 16 vCPUs (Intel Xeon).", "r²SCAN single point with independent-particle optics, 2 runs (30 atoms, 147 k-points, spin-polarised): 49 s (1 k-point for the optics, 103 empty bands) and 32 min (148 empty bands) on 16 vCPUs (AMD EPYC).", "Together these used 9.3 vCPU-hours."]}}